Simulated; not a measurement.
{"formula": "LaOF", "space_group": "R-3m", "property": "core-level shift in X-ray photoemission", "of": {"line": "O 1s", "reference": "IrO₂, in space group 136"}, "method": {"name": "r²SCAN without spin–orbit coupling, with a core electron taken out of one atom in a supercell of 96 atoms, and the valence electrons relaxed (ΔSCF). Our own script subtracts the reference crystal's result", "program": "VASP 6.6.1, with our DFT code and pydefect 0.10.1 for a charged supercell's images", "known_error": "In our tests on 16 lines of oxides with a gap, 11 shifts were 0.4 to 1.5 eV above the measured ones, by 1.1 on average, and the others, which were Ti's and those of the narrow-gap Bi₂O₂Se, were up to 0.8 below them."}, "notes": ["The hole leaves the supercell charged. The screening part includes a correction of +0.52 eV for its periodic images, with the electrons' permittivity of 3.2 to 3.5 that our DFT code gives in r²SCAN.", "Counted from the valence band's top, as the known error's measurements of such crystals are too, a shift tells as much of that top as of the atom's charge. Counted from the Fermi level, as most spectra are, the line would lie higher by up to that top's real distance from the conduction band. The top is r²SCAN's, whose error differs between kinds of state, so a small shift between two crystals with unlike tops may be the functional's.", "A positive shift is a higher binding energy than the reference's. The initial-state part is from the level's depth in the ground state, and the screening part is positive where the hole is screened less well than in the reference. Satellites, vibrations and surfaces are left out.", "The level's depth is from the crystal's own cell, and the screening part from two runs of the supercell with the same settings, with the hole and without. There the hole's atom is a species of its own, and the others may have softer PAW files.", "The reference was calculated at its measured structure.", "The remaining notes are on the crystal's structure and ground state.", "The gap in r²SCAN is typically 20 to 30% too narrow, by our tests."], "values": {"binding_energy_from_the_valence_band_top_eV": 527.28, "binding_energy_shift_eV": -2.72, "initial_state_part_eV": -4.21, "screening_part_eV": 1.49, "counted_from": "the valence band's top", "reference_counted_from": "the Fermi level"}, "structure": {"cell": {"a": 4.049, "c": 20.224}, "sites": [["La", "6c", 0, 0, 0.2419], ["O", "6c", 0, 0, 0.1228], ["F", "6c", 0, 0, 0.3706]], "relaxed_in": "r²SCAN", "starting_structure": "a calculated one from the Materials Project"}, "ground_state": {"method": "r²SCAN", "program": "our DFT code", "energy_above_hull_meV_per_atom": 0, "magnetic_order": "none"}, "run_times": {"this_property": ["Our DFT code, r²SCAN DFPT permittivity and Born charges with their ground state (6 atoms, 108 k-points, further k-points of its own for the field's response): 13 s on 4 vCPUs (AMD EPYC).", "pydefect, image-charge correction: 1 s on 4 vCPUs (Intel Xeon).", "Its runs, timed or not, include those on its reference."]}}